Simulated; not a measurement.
{"formula": "Ti3Ni", "space_group": "Pm-3n", "property": "magnetic ground state among collinear orders", "method": {"name": "r²SCAN", "program": "dft", "known_error": "On metals with no moment on V to Ni or in an f shell in our tests, it told rightly whether a magnet has a net moment or is an antiferromagnet in 4 of 7, gave moments to 7 of 18 that have no magnetic order, and made weak magnets' moments several times too large. Its competing phases and elements may have used any of our builds. Put on one zero, their energies agreed within 0.13 meV per atom in nine of ten, but about one magnetic run in fifty ended in another state."}, "notes": ["The moments are spins alone, and a site's is that within a sphere whose radius is about 0.4 of its atom's shortest bond."], "caution": "Some of these results are doubtful; see the notes after them.", "structure": {"cell": {"a": 4.926}, "sites": [["Ti", "6c", 0.25, 0, 0.5], ["Ni", "2a", 0, 0, 0]], "relaxed_in": "r²SCAN", "starting_structure": "a calculated one from the Alexandria database"}, "values": {"magnetic_order": "antiferromagnetic", "kind_of_order_is_decided_in_this_method": false, "net_moment_μB_per_formula_unit": 0.0, "site_moments_μB": {"Ti": [0.37, -0.37, 0.27, -0.27]}, "list_of_orders": [{"order": "spins opposed in half of the Ti–Ti pairs at 2.46 Å and half at 3.02 Å", "energy_meV_per_magnetic_atom": -1.8}, {"order": "the ground state's order (spins opposed in 1/3 of the Ti–Ti pairs at 2.46 Å and 2/3 at 3.02 Å)", "energy_meV_per_magnetic_atom": -1.7}, {"order": "spins opposed in none of the Ti–Ti pairs at 2.46 Å and 2/3 at 3.02 Å", "energy_meV_per_magnetic_atom": -1.0}, {"order": "parallel spins", "energy_meV_per_magnetic_atom": 0}]}, "ground_state": {"method": "r²SCAN", "program": "dft", "energy_above_hull_meV_per_atom": 31}, "notes_on_the_results": {"notes": ["By their coarse meshes of k-points, the list's energies can be several meV off.", "The magnetic order is undecided, since the lowest states are too close to rank with confidence. One of them has a net moment of 1.0 μB per formula unit, and the values are for another. Spins are opposed in 1/3 of the Ti–Ti pairs at 2.46 Å and in 2/3 at 3.02 Å. DFT often gives a metal weak moments that the real one lacks, so this one's may not be real.", "This is the lowest state found from ten collinear starts. The list's distances and energies, per Ti, are from rougher runs with fewer k-points, on the structure relaxed from parallel spins. With the two compared states relaxed and with the full k-points, this state lies 1.9 meV per Ti below parallel spins. The list leaves out further states, from +0.7 up.", "In its magnetic order, a distortion strains the crystal by up to 1.1%, which is averaged out in the structure that is given."]}}